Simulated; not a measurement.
{"formula": "YAl3N4", "space_group": "Cm", "property": "orbital make-up of the electronic states", "method": {"name": "r²SCAN, with Löwdin's projections of the states", "program": "our DFT code", "known_error": "In our tests on 61 crystals, our DFT code and VASP agreed within 0.05 eV on a centre and 1 point on a share nine times in ten, but another choice of orbitals often changes a share by 10 to 60% of itself, and typically moves a centre by 0.1 eV, or by 0.3 for an early metal's d and 0.7 for a metal's p."}, "notes": ["Our DFT code projects the states on free atoms' orbitals, made orthogonal by Löwdin's method, and our own script averages over energy, so counts and shares are approximate.", "A shell's centre is the mean energy of the middle 80% of its filled states, over all its element's atoms, and its marks are the means around their 10% and 90% points. Its count includes its share of the bonds, so a formally empty shell has one too.", "What a shell has below the lowest energy that is counted, as in the 2s bands of N, O and F, is left out, so its count can be short.", "Energies are from the valence-band top, and states are counted down to −12 eV. A shell may have gaps between its marks, so its centre is a mean and needn't be a level. Weight in a distant band can pull a mark far out, and the centre too.", "The shares of the highest filled and the lowest empty state are means over any states that are degenerate with them. Those within 0.3 eV can differ, since a flatter band nearby can outweigh that state.", "The d shell of Y is wide enough to take in part of the neighbours' states, so its weight in the filled states can be too high.", "The remaining notes are on the crystal's structure and ground state.", "The gap in r²SCAN is typically 20 to 30% too narrow, by our tests."], "caution": "Some of these results are doubtful; see the notes after them.", "values": {"filled_shells": {"Y 4d": {"electrons_per_atom": 1.5, "centre_eV": -2.31, "lower_mark_eV": -5.0, "upper_mark_eV": -0.4}, "Al 3p": {"electrons_per_atom": 0.8, "centre_eV": -3.03, "lower_mark_eV": -5.0, "upper_mark_eV": -1.4}, "N 2p": {"electrons_per_atom": 4.4, "centre_eV": -2.24, "lower_mark_eV": -4.8, "upper_mark_eV": -0.5}}, "shares_within_0.3_eV_of_the_valence_band_top_percent": {"N 2p": 83, "Y 4d": 10, "Al 3p": 2, "the rest": 5}, "shares_within_0.3_eV_of_the_conduction_band_bottom_percent": {"N 2p": 7, "Al 3p": 6, "Y 4d": 4, "the rest": 84}, "shares_of_the_highest_filled_state_percent": {"N 2p": 83, "Y 4d": 10, "Al 3p": 2, "the rest": 5}, "shares_of_the_lowest_empty_state_percent": {"Al 3p": 4, "Y 4d": 3, "N 2p": 3, "the rest": 90}}, "structure": {"cell": {"a": 11.845, "b": 3.27, "c": 5.734, "beta": 118.32}, "sites": [["Y", "2a", 0, 0, 0], ["Al", "2a", 0.236, 0, 0.8851], ["Al", "2a", 0.4981, 0, 0.4855], ["Al", "2a", 0.7509, 0, 0.4139], ["N", "2a", 0.0531, 0, 0.6809], ["N", "2a", 0.3038, 0, 0.2897], ["N", "2a", 0.5733, 0, 0.2668], ["N", "2a", 0.7878, 0, 0.784]], "relaxed_in": "r²SCAN", "starting_structure": "an ordered model of a disordered alloy, made by putting other elements into a structure from the Materials Project or the Crystallography Open Database and relaxing it with the learned potential PET-OMat"}, "ground_state": {"method": "r²SCAN", "program": "our DFT code", "energy_above_hull_meV_per_atom": 276, "magnetic_order": "none"}, "notes_on_the_results": {"notes": ["The rest of the states lies in shells that aren't named, such as most elements' outer s, or in no orbital, as between the atoms. At the conduction-band bottom it is so large that the named shells are a poor description. Most metals' empty p shells aren't projected on, so their neighbours' counts and shares take in part of that weight."]}, "run_times": {"this_property": ["Our DFT code, r²SCAN single point with density of states (8 atoms, 320 k-points, 3,564-point k-mesh for the density of states): 17 s on 16 vCPUs (AMD EPYC)."]}}